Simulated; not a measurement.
{"series": "Responses to fields and strains: Fluorite oxides with 2 Mg on cation sites and 2 anion vacancies, in a cell of 32 formula units, as a (111) film at -2% strain", "what_changes": "the host", "about": "These values are gathered from the members' own records, and the series may have further members that aren't given here. A pair of members is compared in the methods that have both. The methods disagree on it if two put it in opposite orders, each by more than any stated margin, and it's otherwise too close to tell if one is within that margin. Signs are counted likewise. A percentage is null where the mean size is within the margin. Agreement between methods doesn't show that they're right.", "quantities": [{"quantity": "the polar phase's static permittivity normal to the film", "methods_and_checks": ["DFT, for one domain at 0 K, from structures that the learned potential PET-MAD proposed. Each functional has its own relaxations. Against measurements, the static permittivity of stress-free cells in r²SCAN+rVV10 had errors of −31 to +145% (8 values) in HfO2 and its alloys and −11 to +27% (6 values) in ZrO2 and its alloys."], "members": [{"member": "Hf0.5Zr0.5O2", "r²SCAN+rVV10": 24.8, "r²SCAN": 25.3, "PBEsol": 26.2, "LDA": 25.1}, {"member": "HfO2", "r²SCAN+rVV10": 21.9, "r²SCAN": 22.6, "PBEsol": 23.4, "LDA": 22.3}, {"member": "ZrO2", "note": "No value in r²SCAN+rVV10. It relaxed to a structure nearer to the tetragonal phase."}], "agreement": {"margin": 0.2, "all methods": {"on_each_member's_sign": {"agree": 2, "disagree": 0}, "on_each_pair's_order": {"agree": 1, "disagree": 0}}, "r²SCAN against r²SCAN+rVV10": {"on_each_member's_sign": {"agree": 2, "disagree": 0}, "on_each_pair's_order": {"agree": 1, "disagree": 0}, "mean_difference": 0.6, "mean_absolute_difference_as_percent_of_the_mean_size": 2.6, "mean_absolute_difference_in_changes_between_members_as_percent_of_their_mean_size": 6.9}, "PBEsol against r²SCAN+rVV10": {"on_each_member's_sign": {"agree": 2, "disagree": 0}, "on_each_pair's_order": {"agree": 1, "disagree": 0}, "mean_difference": 1.45, "mean_absolute_difference_as_percent_of_the_mean_size": 6.2, "mean_absolute_difference_in_changes_between_members_as_percent_of_their_mean_size": 3.4}, "LDA against r²SCAN+rVV10": {"on_each_member's_sign": {"agree": 2, "disagree": 0}, "on_each_pair's_order": {"agree": 1, "disagree": 0}, "mean_difference": 0.35, "mean_absolute_difference_as_percent_of_the_mean_size": 1.5, "mean_absolute_difference_in_changes_between_members_as_percent_of_their_mean_size": 3.4}}}, {"quantity": "the polar phase's e33, in C/m²", "methods_and_checks": ["DFT, for one domain at 0 K, from structures that the learned potential PET-MAD proposed. Each functional has its own relaxations. Signs are for an axis along the polarisation, as counted from the fluorite structure. This quantity wasn't checked against measurements in HfO2 or ZrO2."], "members": [{"member": "Hf0.5Zr0.5O2", "r²SCAN": -1.08, "PBEsol": -1.2, "LDA": -1.39}, {"member": "HfO2", "r²SCAN": -1.09, "PBEsol": -1.19, "LDA": -1.36}, {"member": "ZrO2", "note": "No value in r²SCAN+rVV10. It relaxed to a structure nearer to the tetragonal phase."}]}, {"quantity": "the polar phase's d33 with its plane clamped, in pm/V", "methods_and_checks": ["DFT, for one domain at 0 K, from structures that the learned potential PET-MAD proposed. Each functional has its own relaxations. Signs are for an axis along the polarisation, as counted from the fluorite structure. This quantity wasn't checked against measurements in HfO2 or ZrO2."], "members": [{"member": "Hf0.5Zr0.5O2", "r²SCAN": -3.99, "PBEsol": -3.6, "LDA": -2.94}, {"member": "HfO2", "r²SCAN": -3.11, "PBEsol": -2.89, "LDA": -2.38}, {"member": "ZrO2", "note": "No value in r²SCAN+rVV10. It relaxed to a structure nearer to the tetragonal phase."}]}, {"quantity": "the tetragonal phase's static permittivity normal to the film, with its fourfold axis at about 55° to the film's normal", "methods_and_checks": ["DFT, for one domain at 0 K, from structures that the learned potential PET-MAD proposed. Each functional has its own relaxations. Against measurements, the static permittivity of stress-free cells in r²SCAN+rVV10 had errors of −31 to +145% (8 values) in HfO2 and its alloys and −11 to +27% (6 values) in ZrO2 and its alloys."], "members": [{"member": "Hf0.5Zr0.5O2", "note": "In every method the tetragonal cell has distorted with the cell's own period, and only 40 to 67% of the Hf and Zr that could have eight bonds keep them. That can halve its permittivity.", "r²SCAN+rVV10": 28.3, "r²SCAN": 29.1, "PBEsol": 28.6, "LDA": 29.5}, {"member": "HfO2", "note": "In every method the tetragonal cell has distorted with the cell's own period, and only 36 to 53% of the Hf and Zr that could have eight bonds keep them. That can halve its permittivity.", "r²SCAN+rVV10": 32.5, "r²SCAN": 38.7, "PBEsol": 50.8}, {"member": "ZrO2", "r²SCAN+rVV10": 37.5, "r²SCAN": 42.3, "PBEsol": 39.8}], "agreement": {"margin": 0.4, "all methods": {"on_each_member's_sign": {"agree": 3, "disagree": 0}, "on_each_pair's_order": {"agree": 2, "disagree": 1}}, "r²SCAN against r²SCAN+rVV10": {"on_each_member's_sign": {"agree": 3, "disagree": 0}, "on_each_pair's_order": {"agree": 3, "disagree": 0}, "mean_difference": 3.93, "mean_absolute_difference_as_percent_of_the_mean_size": 12.0, "mean_absolute_difference_in_changes_between_members_as_percent_of_their_mean_size": 58.7}, "PBEsol against r²SCAN+rVV10": {"on_each_member's_sign": {"agree": 3, "disagree": 0}, "on_each_pair's_order": {"agree": 2, "disagree": 1}, "mean_difference": 6.97, "mean_absolute_difference_as_percent_of_the_mean_size": 21.3, "mean_absolute_difference_in_changes_between_members_as_percent_of_their_mean_size": 195.7}}}, {"quantity": "the monoclinic phase's static permittivity normal to the film, with its long axis (when stress-free) at about 55° to the film's normal, its twofold axis at about 55° to the film's normal and the normal within its acute angle", "methods_and_checks": ["DFT, for one domain at 0 K, from structures that the learned potential PET-MAD proposed. Each functional has its own relaxations. Against measurements, the static permittivity of stress-free cells in r²SCAN+rVV10 had errors of −31 to +145% (8 values) in HfO2 and its alloys and −11 to +27% (6 values) in ZrO2 and its alloys."], "members": [{"member": "Hf0.5Zr0.5O2", "note": "In every method the monoclinic cell lies 37 to 43% of the way from the pure phase to the tetragonal phase, so its permittivity can be far from an undistorted one's.", "r²SCAN+rVV10": 21.1, "r²SCAN": 20.8, "PBEsol": 21.6}, {"member": "HfO2", "note": "In every method the monoclinic cell lies 33 to 45% of the way from the pure phase to the tetragonal phase, so its permittivity can be far from an undistorted one's.", "r²SCAN+rVV10": 19.4, "r²SCAN": 19.7, "PBEsol": 20.3, "LDA": 21.7}], "agreement": {"margin": 0.2, "all methods": {"on_each_member's_sign": {"agree": 2, "disagree": 0}, "on_each_pair's_order": {"agree": 1, "disagree": 0}}, "r²SCAN against r²SCAN+rVV10": {"on_each_member's_sign": {"agree": 2, "disagree": 0}, "on_each_pair's_order": {"agree": 1, "disagree": 0}, "mean_difference": 0.0, "mean_absolute_difference_as_percent_of_the_mean_size": 1.5, "mean_absolute_difference_in_changes_between_members_as_percent_of_their_mean_size": 35.3}, "PBEsol against r²SCAN+rVV10": {"on_each_member's_sign": {"agree": 2, "disagree": 0}, "on_each_pair's_order": {"agree": 1, "disagree": 0}, "mean_difference": 0.7, "mean_absolute_difference_as_percent_of_the_mean_size": 3.5, "mean_absolute_difference_in_changes_between_members_as_percent_of_their_mean_size": 23.5}}}]}